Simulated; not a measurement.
{"formula": "Y2Ni15Ru2", "space_group": "R-3m", "property": "electric field gradients and quadrupole couplings", "method": {"name": "r²SCAN", "program": "our DFT code", "known_error": "In our tests on 74 crystals, none a known magnet or with a U, 83 quadrupole couplings lay typically 10% from the measured ones, but small ones can be far off, and in four salts with nearly degenerate d orbitals Fe's Mössbauer splittings were mostly 1.6 to 3 times too large."}, "notes": ["The gradients are for atoms at rest. Vzz is the tensor's principal value of largest size. A coupling is the size of eQVzz/h, for the isotope's tabulated quadrupole moment Q (Stone, IAEA, INDC(NDS)-0833, 2021). A site's number counts its element's sites in the structure's order.", "The gradients are those of the magnetic state, whose order, uneven filling of the orbitals or slight distortion can give a site a gradient or an asymmetry that the structure's symmetry forbids. Where it makes a site's atoms differ, the largest is given. An NQR line leaves out the hyperfine field of that order, which would split it.", "The remaining notes are on the crystal's structure and ground state.", "r²SCAN can give a metal moments that are too large, or that the real one lacks, and can choose the wrong order."], "caution": "Some of these results are doubtful; see the notes after them.", "values": {"sites": {"Y": {"Vzz_1e21_V_per_m2": 1.62, "asymmetry": 0.0}, "Ni1": {"Vzz_1e21_V_per_m2": -0.59, "asymmetry": 0.23, "Vzz_axis": "at 82° to its shortest bond (to Ni)", "isotope": "61Ni", "quadrupole_coupling_size_MHz": 2.32, "highest_NQR_line_MHz": 1.17}, "Ni2": {"Vzz_1e21_V_per_m2": 0.76, "asymmetry": 0.6, "Vzz_axis": "at 76° to its shortest bond (to Ni)", "isotope": "61Ni", "quadrupole_coupling_size_MHz": 2.97, "highest_NQR_line_MHz": 1.57}, "Ni3": {"Vzz_1e21_V_per_m2": -0.91, "asymmetry": 0.88, "Vzz_axis": "at right angles to c", "isotope": "61Ni", "quadrupole_coupling_size_MHz": 3.58, "highest_NQR_line_MHz": 2.0}, "Ru": {"Vzz_1e21_V_per_m2": 7.15, "asymmetry": 0.0, "isotope": "101Ru", "quadrupole_coupling_size_MHz": 79.6, "highest_NQR_line_MHz": 23.9}}}, "structure": {"cell": {"a": 8.276, "c": 12.114}, "sites": [["Y", "6c", 0, 0, 0.3438], ["Ni", "9d", 0.5, 0, 0.5], ["Ni", "18f", 0.298, 0, 0], ["Ni", "18h", 0.1663, 0.8337, 0.4899], ["Ru", "6c", 0, 0, 0.0985]], "relaxed_in": "r²SCAN", "starting_structure": "a calculated one from the Alexandria database"}, "ground_state": {"method": "r²SCAN", "program": "our DFT code", "energy_above_hull_meV_per_atom": 33, "magnetic_order": "ferromagnetic"}, "notes_on_the_results": {"notes": ["By Löwdin's projections, Ni1's d orbitals hold 8.79 electrons, and dxy + dx²−y² − (dxz + dyz)/2 − dz² is −0.05, with z along the axis of Vzz; Ni2's d orbitals hold 8.82 electrons, and dxy + dx²−y² − (dxz + dyz)/2 − dz² is −0.03, with z along the axis of Vzz; Ni3's d orbitals hold 8.80 electrons, and dxy + dx²−y² − (dxz + dyz)/2 − dz² is +0.06, with z along the axis of Vzz. These counts move charge from anions to cations, so they compare only between sites with like neighbours, and to about 0.03 electron. A positive imbalance makes Vzz more positive, but uneven p orbitals, which aren't counted, often outweigh it.", "The gradient at Ni1, Ni2 and Ni3 is less sure than the known error says. In our repeats of gradients over 0.3 × 10²¹ V/m² that passed our other checks, our DFT code's and VASP's sizes differed by over a quarter at 17 of 48 sites of Ni and 12 of 44 of Ir, against 4% of all others.", "At Y and Ru, a coarser mesh of k-points may change the gradient by up to a quarter, or by 0.04 × 10²¹ V/m² where it is small.", "Where the asymmetry is near 1, Vzz's sign and axis say little.", "The remaining notes are on the crystal's structure and ground state.", "The ground state leaves out spin–orbit coupling, which is strong on Ru, and can change or remove the moments, and with them the order and any gap."]}, "run_times": {"this_property": ["Our DFT code, r²SCAN single point with electric field gradients, 2 runs (19 atoms, spin-polarised): 93 s (400 k-points) and 2.2 min (864 k-points) on 16 vCPUs (Intel Xeon).", "Our DFT code, r²SCAN single point (19 atoms, 400 k-points, spin-polarised): 1.7 min on 16 vCPUs (Intel Xeon).", "Together these used 87 vCPU-minutes."]}}